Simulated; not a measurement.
{"formula": "KCdF3", "space_group": "Pnma", "property": "band gap", "method": {"name": "HSE06, without phonons or spin–orbit coupling, but for the values that name the coupling", "program": "dft", "known_error": "In our tests on ten ionic halides to which it gave 4 to 6 eV, HSE06 was 1.1 to 2.6 eV narrower than the measured band gap."}, "structure": {"cell": {"a": 6.178, "b": 8.636, "c": 6.064}, "sites": [["K", "4c", 0.0438, 0.25, 0.4895], ["Cd", "4a", 0, 0, 0], ["F", "4c", 0.4753, 0.25, 0.5794], ["F", "8d", 0.2081, 0.5418, 0.7064]], "relaxed_in": "r²SCAN", "starting_structure": "a measured one from the Crystallography Open Database"}, "values": {"band_gap_eV": 5.42, "gap_type": "direct", "valence_top_at": "Γ", "conduction_bottom_at": "Γ", "least_direct_gap_eV": 5.42, "band_gap_with_spin_orbit_eV": 5.41}, "ground_state": {"method": "r²SCAN", "program": "dft", "energy_above_hull_meV_per_atom": 0, "band_gap_eV": 4.11, "magnetic_order": "none"}, "notes_on_the_results": {"notes": ["The gap with spin–orbit coupling is HSE06's, less the 0.01 eV that the coupling takes from the gap in r²SCAN on this structure."]}, "run_times": {"this_property": ["HSE06 single point with band energies (20 atoms, 3×3×3 k-mesh, bands at 3 k-points): 86 s on 16 vCPUs (Intel Xeon).", "r²SCAN+SOC single point with band energies (20 atoms, 36 k-points, with a search for the band edges): 9.0 min on 16 vCPUs (AMD EPYC).", "Together these used 2.8 vCPU-hours.", "Of these, the runs added for a study of the band edges with spin–orbit coupling used 2.4 vCPU-hours."]}}